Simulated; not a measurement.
{"material": "amorphous Sn₀.₈Al₀.₂O₁.₉ on Si₃Ge", "family": "amorphous insulators on silicon, germanium and other cubic channels", "design": {"channel": "Si3Ge", "host": "Sn", "guest": "Al", "share": 0.2, "nitrogen": 0}, "what": "one periodic stack of amorphous Sn₀.₈Al₀.₂O₁.₉ and Si₃Ge(001), with two interfaces", "formula": "Al8Sn32Ge24O92Si64", "method": "A stack is periodic, with two abrupt interfaces on Si₃Ge(001), and has no native oxide, interlayer, hydrogen or fixed charge. The insulator has just enough extra anions to take the electrons of the faces' cut bonds. The channel is an unstrained, ordered cell of eight atoms, and not a random alloy. The insulator was melted and quenched between the faces by the learned potential PET-MAD, with every mass set to 25 u, under restraints that keep the channel whole, its back bonds free of anions, the anions apart and the film unpolarised. Then r²SCAN relaxed it for up to about eight steps at one k-point, with the channel's inner planes held, and lined up the two sides by the potentials at their atoms. The insulator's edges are medians over 6 cells of the glass alone, which PET-MAD quenched and r²SCAN relaxed. They are from PBE0 with 1/ε∞ of exact exchange, in one snapshot of PET-MAD's zero-point and 300 K vibrations. The channel's edges are HSE06's at r²SCAN's lattice, with the valence edge raised as spin–orbit coupling raises r²SCAN's. The code is our DFT code, but for the channel's lattice and spin–orbit shift and the glass's ε∞, which are VASP's.", "check_against_measurements": {"summary": "This method failed its check, against internal photoemission from one group on 12 channels and photoemission from seven groups on silicon. Between channels, a change in the insulator's conduction edge over the channel's valence edge was 0.68 eV off (root mean square), where 0.5 was allowed and predicting no change gives 0.70. A change of insulator was 0.69 eV off for electrons, against 0.64, and 0.87 for holes, against 0.92. Without silica, both were about twice as far off as predicting no change. Against internal photoemission, the conduction edges of insulators other than silica lay 0.5 eV too low on silicon, on average, and 0.5 eV too high on germanium. Barriers for holes were 0.7 eV too high on average, and Al₂O₃'s and HfO₂'s on silicon 0.9 to 2.3 eV too high. Nine of the alloy channels weren't compared, SiGe among them. The channel's gap, which the barrier for electrons subtracts, is unchecked, as are the density, the permittivity and the bonds.", "properties": {}}, "caveats": ["The potential feels no long-range field, and it sets where the ions near the interface end up, and so the interface's dipole. Melting eight pairs again in r²SCAN moved their mean barriers by up to 0.7 eV, and the standard errors leave that out.", "A stack has a gap if r²SCAN gives it over 0.3 eV at its one k-point. The others are averaged in, and the mean is unsound if they are the majority.", "By our own rule, a cell is partly crystallised if its cations' strongest Bragg peak is over half a perfect crystal's. Glassy ones have 0.15 to 0.4 of it, and some lie between.", "The hybrid's gaps of these glasses can miss those of real films by about 2 eV either way. Silica's is 9.9 eV against a measured 8.9 (Afanas'ev and Stesmans, 2000)."], "this_stack": {"electron_barrier_ev": null, "hole_barrier_ev": null, "r2scan_gap_at_one_k_point_ev": 0.294}, "mean_of_all_stacks": {"electron_barrier_ev": null, "hole_barrier_ev": null, "percent_with_a_gap": 30.0}, "partly_crystallised": false, "strongest_bragg_peak_of_the_cations": 0.223, "mean_atom_of_the_channel_faces": {"bonds_to_insulator_anions": 2.188, "bonds_to_insulator_cations": 0.0, "bonds_along_the_face": 0.0, "share_with_under_four_bonds": 0.062}, "largest_force_left_ev_angstrom": 0.262, "quench_ps": 14.1, "structure_from_learned_potential": {"lattice_angstrom": [[10.99, 0.0, 0.0], [0.0, 10.99, 0.0], [0.0, 0.0, 30.013]], "sites_fractional": [["Si", 0.9811, 0.9634, 0.4642], ["Si", 0.3157, 0.2865, 0.4566], ["Si", 0.0312, 0.5183, 0.4594], ["Si", 0.2271, 0.7318, 0.455], ["Si", 0.5351, 0.0317, 0.4639], ["Si", 0.7395, 0.2385, 0.4628], ["Si", 0.4396, 0.5255, 0.4683], ["Si", 0.7948, 0.7394, 0.4641], ["Ge", 0.1406, 0.3708, 0.416], ["Si", 0.3896, 0.1215, 0.4141], ["Ge", 0.1188, 0.8759, 0.4124], ["Si", 0.3649, 0.6329, 0.408], ["Ge", 0.6216, 0.356, 0.4109], ["Si", 0.8811, 0.1233, 0.4187], ["Ge", 0.6333, 0.8622, 0.4228], ["Si", 0.8896, 0.6181, 0.4108], ["Si", 0.0039, 0.2477, 0.3702], ["Ge", 0.2523, 0.0025, 0.3683], ["Si", 0.0006, 0.7494, 0.3647], ["Ge", 0.2484, 0.4997, 0.3642], ["Si", 0.4954, 0.2426, 0.3633], ["Ge", 0.7506, 0.998, 0.3704], ["Si", 0.5039, 0.7544, 0.3688], ["Ge", 0.7478, 0.5023, 0.3679], ["Si", 0.1236, 0.1264, 0.3204], ["Si", 0.3764, 0.3736, 0.3204], ["Si", 0.1236, 0.6264, 0.3204], ["Si", 0.3764, 0.8736, 0.3204], ["Si", 0.6236, 0.1264, 0.3204], ["Si", 0.8764, 0.3736, 0.3204], ["Si", 0.6236, 0.6264, 0.3204], ["Si", 0.8764, 0.8736, 0.3204], ["Si", 0.9986, 0.0014, 0.2756], ["Si", 0.2514, 0.2486, 0.2756], ["Si", 0.9986, 0.5014, 0.2756], ["Si", 0.2514, 0.7486, 0.2756], ["Si", 0.4986, 0.0014, 0.2756], ["Si", 0.7514, 0.2486, 0.2756], ["Si", 0.4986, 0.5014, 0.2756], ["Si", 0.7514, 0.7486, 0.2756], ["Ge", 0.1236, 0.3736, 0.2299], ["Si", 0.3764, 0.1264, 0.2299], ["Ge", 0.1236, 0.8736, 0.2299], ["Si", 0.3764, 0.6264, 0.2299], ["Ge", 0.6236, 0.3736, 0.2299], ["Si", 0.8764, 0.1264, 0.2299], ["Ge", 0.6236, 0.8736, 0.2299], ["Si", 0.8764, 0.6264, 0.2299], ["Si", 0.9986, 0.2486, 0.1831], ["Ge", 0.2514, 0.0014, 0.1831], ["Si", 0.9986, 0.7486, 0.1831], ["Ge", 0.2514, 0.5014, 0.1831], ["Si", 0.4986, 0.2486, 0.1831], ["Ge", 0.7514, 0.0014, 0.1831], ["Si", 0.4986, 0.7486, 0.1831], ["Ge", 0.7514, 0.5014, 0.1831], ["Si", 0.1236, 0.1264, 0.1373], ["Si", 0.3764, 0.3736, 0.1373], ["Si", 0.1236, 0.6264, 0.1373], ["Si", 0.3764, 0.8736, 0.1373], ["Si", 0.6236, 0.1264, 0.1373], ["Si", 0.8764, 0.3736, 0.1373], ["Si", 0.6236, 0.6264, 0.1373], ["Si", 0.8764, 0.8736, 0.1373], ["Si", 0.0039, 0.9981, 0.0929], ["Si", 0.248, 0.2533, 0.0901], ["Si", 0.9964, 0.5057, 0.0911], ["Si", 0.2452, 0.7521, 0.0929], ["Si", 0.4982, 0.008, 0.09], ["Si", 0.7505, 0.2519, 0.0916], ["Si", 0.499, 0.503, 0.091], ["Si", 0.7454, 0.755, 0.0925], ["Ge", 0.1186, 0.3798, 0.0432], ["Si", 0.3831, 0.1431, 0.0423], ["Ge", 0.1145, 0.8652, 0.0431], ["Si", 0.3701, 0.6377, 0.0466], ["Ge", 0.6026, 0.356, 0.0454], ["Si", 0.8916, 0.131, 0.0488], ["Ge", 0.6339, 0.8916, 0.044], ["Si", 0.8663, 0.6299, 0.0472], ["Si", 0.9926, 0.26, 0.9965], ["Ge", 0.2641, 0.9894, 0.0041], ["Si", 0.9604, 0.7645, 0.9977], ["Ge", 0.2676, 0.4969, 0.9979], ["Si", 0.4312, 0.2596, 0.9759], ["Ge", 0.785, 0.0026, 0.9968], ["Si", 0.5162, 0.7134, 0.9692], ["Ge", 0.7127, 0.5172, 0.0044], ["O", 0.1258, 0.6302, 0.4702], ["O", 0.6969, 0.4625, 0.9459], ["O", 0.4477, 0.3787, 0.4512], ["Sn", 0.1101, 0.0788, 0.8133], ["O", 0.854, 0.0272, 0.7455], ["O", 0.016, 0.1607, 0.5777], ["O", 0.9062, 0.1126, 0.6509], ["O", 0.19, 0.8624, 0.807], ["Sn", 0.7379, 0.1756, 0.7505], ["O", 0.7108, 0.5547, 0.8053], ["O", 0.2141, 0.1095, 0.8709], ["O", 0.3353, 0.3011, 0.7785], ["Sn", 0.8722, 0.9501, 0.682], ["O", 0.7671, 0.0935, 0.9477], ["Sn", 0.4475, 0.0709, 0.5719], ["O", 0.8856, 0.8533, 0.4768], ["O", 0.6894, 0.1811, 0.6835], ["O", 0.9781, 0.932, 0.837], ["O", 0.4512, 0.2083, 0.7041], ["O", 0.8336, 0.3224, 0.7295], ["O", 0.6558, 0.3225, 0.7827], ["O", 0.0785, 0.2145, 0.9556], ["O", 0.4574, 0.0213, 0.5094], ["O", 0.8262, 0.0202, 0.5619], ["O", 0.0533, 0.4548, 0.8906], ["Sn", 0.7187, 0.882, 0.5902], ["O", 0.2069, 0.9068, 0.7037], ["Sn", 0.0168, 0.9571, 0.5728], ["O", 0.4307, 0.9231, 0.8647], ["O", 0.6643, 0.4571, 0.6631], ["O", 0.212, 0.5629, 0.5741], ["Sn", 0.2953, 0.8441, 0.7545], ["O", 0.5528, 0.2293, 0.9476], ["O", 0.9026, 0.4113, 0.8122], ["O", 0.4818, 0.6629, 0.5692], ["O", 0.2108, 0.2003, 0.6933], ["O", 0.794, 0.2975, 0.5949], ["O", 0.4705, 0.6219, 0.9302], ["Sn", 0.2914, 0.9211, 0.6462], ["Sn", 0.8448, 0.7114, 0.751], ["O", 0.7588, 0.802, 0.7974], ["Al", 0.7827, 0.4369, 0.7714], ["O", 0.0539, 0.9948, 0.5094], ["O", 0.2701, 0.7388, 0.6295], ["Al", 0.8768, 0.2774, 0.8444], ["O", 0.9924, 0.6801, 0.7937], ["O", 0.4849, 0.6467, 0.6726], ["O", 0.6535, 0.9581, 0.8468], ["Sn", 0.3089, 0.3953, 0.5595], ["O", 0.9413, 0.8027, 0.7085], ["Sn", 0.5746, 0.5648, 0.6205], ["O", 0.1, 0.787, 0.5687], ["O", 0.4702, 0.8279, 0.776], ["Sn", 0.7281, 0.2727, 0.9441], ["O", 0.7265, 0.6915, 0.891], ["Sn", 0.5654, 0.6619, 0.784], ["O", 0.6913, 0.9217, 0.6794], ["O", 0.2968, 0.4335, 0.6984], ["Sn", 0.8268, 0.4672, 0.5411], ["Sn", 0.313, 0.7304, 0.5608], ["O", 0.5987, 0.0577, 0.7544], ["O", 0.355, 0.5152, 0.512], ["Sn", 0.4982, 0.0022, 0.8065], ["O", 0.3008, 0.7802, 0.4982], ["Sn", 0.3089, 0.5971, 0.6684], ["O", 0.5644, 0.5912, 0.4799], ["Sn", 0.3618, 0.2882, 0.6515], ["O", 0.9831, 0.4706, 0.5072], ["Al", 0.8601, 0.1552, 0.5896], ["O", 0.2819, 0.2748, 0.509], ["O", 0.7637, 0.3343, 0.8807], ["Sn", 0.7859, 0.3294, 0.6606], ["Sn", 0.0579, 0.632, 0.5997], ["O", 0.5523, 0.8414, 0.9449], ["Al", 0.0613, 0.7934, 0.8294], ["O", 0.2334, 0.557, 0.94], ["O", 0.663, 0.7348, 0.6291], ["O", 0.4624, 0.8912, 0.6813], ["O", 0.3452, 0.038, 0.7678], ["O", 0.6291, 0.6557, 0.9959], ["Sn", 0.3635, 0.5334, 0.8858], ["O", 0.4787, 0.158, 0.8443], ["O", 0.3015, 0.9508, 0.9496], ["Sn", 0.0543, 0.526, 0.8265], ["O", 0.895, 0.8663, 0.6188], ["O", 0.0182, 0.2201, 0.8582], ["Sn", 0.1536, 0.2759, 0.8993], ["O", 0.3497, 0.9115, 0.5813], ["O", 0.4194, 0.7416, 0.0097], ["O", 0.6418, 0.1321, 0.476], ["O", 0.1336, 0.0059, 0.625], ["O", 0.5032, 0.6743, 0.8469], ["O", 0.6532, 0.8158, 0.5355], ["Sn", 0.8143, 0.967, 0.8126], ["Al", 0.6174, 0.658, 0.5298], ["Sn", 0.0241, 0.4684, 0.7054], ["O", 0.4031, 0.4637, 0.6209], ["O", 0.0787, 0.6845, 0.8714], ["O", 0.5232, 0.4353, 0.8683], ["O", 0.2468, 0.5561, 0.826], ["Al", 0.0866, 0.5971, 0.9198], ["O", 0.5996, 0.0239, 0.6069], ["Al", 0.318, 0.1774, 0.7386], ["O", 0.3279, 0.1991, 0.9422], ["Sn", 0.5527, 0.0553, 0.6776], ["O", 0.4736, 0.5005, 0.7782], ["O", 0.2898, 0.6604, 0.7345], ["Sn", 0.089, 0.1873, 0.6399], ["Sn", 0.6857, 0.5198, 0.8795], ["O", 0.6618, 0.5226, 0.5631], ["O", 0.7806, 0.321, 0.5042], ["O", 0.1086, 0.5857, 0.6642], ["O", 0.1113, 0.4542, 0.7634], ["Sn", 0.3673, 0.0613, 0.901], ["O", 0.8819, 0.8786, 0.9781], ["O", 0.383, 0.0874, 0.6381], ["Sn", 0.4927, 0.3251, 0.8154], ["O", 0.8738, 0.3326, 0.9782], ["O", 0.9814, 0.3427, 0.6606], ["O", 0.7813, 0.6407, 0.5055], ["Al", 0.5901, 0.7789, 0.6806], ["O", 0.6619, 0.7004, 0.7279], ["O", 0.299, 0.3624, 0.8754], ["Sn", 0.5872, 0.8094, 0.8815], ["O", 0.8678, 0.5393, 0.7314], ["O", 0.9063, 0.5432, 0.5953], ["O", 0.3916, 0.4014, 0.9793], ["O", 0.2116, 0.31, 0.6122], ["O", 0.0127, 0.6728, 0.9611], ["O", 0.4347, 0.2559, 0.5829], ["Sn", 0.2959, 0.487, 0.7646], ["O", 0.8102, 0.1523, 0.8151]]}, "structure_after_r2scan": {"lattice_angstrom": [[10.99, 0.0, 0.0], [0.0, 10.99, 0.0], [0.0, 0.0, 30.013]], "sites_fractional": [["Si", 0.9717, 0.9641, 0.4638], ["Si", 0.2963, 0.2811, 0.4575], ["Si", 0.0229, 0.5214, 0.4561], ["Si", 0.2224, 0.7288, 0.4539], ["Si", 0.526, 0.0334, 0.4628], ["Si", 0.7302, 0.2404, 0.4625], ["Si", 0.4224, 0.5163, 0.4696], ["Si", 0.7836, 0.7425, 0.4612], ["Ge", 0.1304, 0.3696, 0.4157], ["Si", 0.3828, 0.1238, 0.4138], ["Ge", 0.1165, 0.8786, 0.413], ["Si", 0.3609, 0.6282, 0.4075], ["Ge", 0.6327, 0.3609, 0.4078], ["Si", 0.8749, 0.125, 0.4183], ["Ge", 0.6236, 0.8627, 0.4236], ["Si", 0.8853, 0.6238, 0.4091], ["Si", 0.9993, 0.2462, 0.3693], ["Ge", 0.2515, 0.0021, 0.3674], ["Si", 0.0015, 0.7512, 0.3641], ["Ge", 0.2444, 0.4956, 0.364], ["Si", 0.4958, 0.2459, 0.3646], ["Ge", 0.747, 0.9961, 0.3705], ["Si", 0.5008, 0.7513, 0.3688], ["Ge", 0.7517, 0.5036, 0.3657], ["Si", 0.1236, 0.1264, 0.3204], ["Si", 0.3764, 0.3736, 0.3204], ["Si", 0.1236, 0.6264, 0.3204], ["Si", 0.3764, 0.8736, 0.3204], ["Si", 0.6236, 0.1264, 0.3204], ["Si", 0.8764, 0.3736, 0.3204], ["Si", 0.6236, 0.6264, 0.3204], ["Si", 0.8764, 0.8736, 0.3204], ["Si", 0.9986, 0.0014, 0.2756], ["Si", 0.2514, 0.2486, 0.2756], ["Si", 0.9986, 0.5014, 0.2756], ["Si", 0.2514, 0.7486, 0.2756], ["Si", 0.4986, 0.0014, 0.2756], ["Si", 0.7514, 0.2486, 0.2756], ["Si", 0.4986, 0.5014, 0.2756], ["Si", 0.7514, 0.7486, 0.2756], ["Ge", 0.1236, 0.3736, 0.2299], ["Si", 0.3764, 0.1264, 0.2299], ["Ge", 0.1236, 0.8736, 0.2299], ["Si", 0.3764, 0.6264, 0.2299], ["Ge", 0.6236, 0.3736, 0.2299], ["Si", 0.8764, 0.1264, 0.2299], ["Ge", 0.6236, 0.8736, 0.2299], ["Si", 0.8764, 0.6264, 0.2299], ["Si", 0.9986, 0.2486, 0.1831], ["Ge", 0.2514, 0.0014, 0.1831], ["Si", 0.9986, 0.7486, 0.1831], ["Ge", 0.2514, 0.5014, 0.1831], ["Si", 0.4986, 0.2486, 0.1831], ["Ge", 0.7514, 0.0014, 0.1831], ["Si", 0.4986, 0.7486, 0.1831], ["Ge", 0.7514, 0.5014, 0.1831], ["Si", 0.1236, 0.1264, 0.1373], ["Si", 0.3764, 0.3736, 0.1373], ["Si", 0.1236, 0.6264, 0.1373], ["Si", 0.3764, 0.8736, 0.1373], ["Si", 0.6236, 0.1264, 0.1373], ["Si", 0.8764, 0.3736, 0.1373], ["Si", 0.6236, 0.6264, 0.1373], ["Si", 0.8764, 0.8736, 0.1373], ["Si", 0.0073, 0.993, 0.0934], ["Si", 0.2481, 0.2532, 0.0903], ["Si", 0.9985, 0.5027, 0.0913], ["Si", 0.2458, 0.7497, 0.0933], ["Si", 0.4969, 0.0078, 0.0902], ["Si", 0.7537, 0.2487, 0.0922], ["Si", 0.5, 0.499, 0.0914], ["Si", 0.749, 0.7481, 0.0932], ["Ge", 0.1208, 0.3795, 0.0422], ["Si", 0.3837, 0.1444, 0.0426], ["Ge", 0.114, 0.8581, 0.043], ["Si", 0.3729, 0.6357, 0.0477], ["Ge", 0.6034, 0.3479, 0.0466], ["Si", 0.8926, 0.1233, 0.0504], ["Ge", 0.6394, 0.8903, 0.0479], ["Si", 0.8652, 0.6208, 0.0474], ["Si", 0.99, 0.2554, 0.9968], ["Ge", 0.2626, 0.9879, 0.0059], ["Si", 0.9622, 0.753, 0.999], ["Ge", 0.2723, 0.4983, 0.9963], ["Si", 0.4209, 0.2538, 0.9754], ["Ge", 0.7888, 0.9888, 0.9988], ["Si", 0.5157, 0.7173, 0.9714], ["Ge", 0.7075, 0.5112, 0.0063], ["O", 0.1195, 0.6296, 0.4689], ["O", 0.6895, 0.4515, 0.9503], ["O", 0.4209, 0.3707, 0.4544], ["Sn", 0.0955, 0.0661, 0.8143], ["O", 0.8265, 0.0106, 0.7448], ["O", 0.9947, 0.1512, 0.5796], ["O", 0.8929, 0.0917, 0.6529], ["O", 0.1678, 0.8468, 0.8072], ["Sn", 0.7146, 0.1635, 0.7518], ["O", 0.7027, 0.5588, 0.7906], ["O", 0.2053, 0.1006, 0.8714], ["O", 0.3262, 0.2922, 0.7793], ["Sn", 0.8573, 0.9301, 0.6831], ["O", 0.7561, 0.0818, 0.9536], ["Sn", 0.4276, 0.0655, 0.5707], ["O", 0.8741, 0.8552, 0.4756], ["O", 0.6702, 0.1701, 0.6842], ["O", 0.9575, 0.9184, 0.8375], ["O", 0.4342, 0.1997, 0.7028], ["O", 0.8082, 0.3071, 0.7302], ["O", 0.6361, 0.31, 0.7871], ["O", 0.0689, 0.2157, 0.9537], ["O", 0.449, 0.0204, 0.5083], ["O", 0.8108, 0.0064, 0.5642], ["O", 0.0511, 0.4411, 0.8911], ["Sn", 0.7012, 0.8737, 0.5928], ["O", 0.1916, 0.898, 0.7031], ["Sn", 0.0013, 0.9504, 0.5729], ["O", 0.4126, 0.9158, 0.8663], ["O", 0.6381, 0.4469, 0.6619], ["O", 0.1886, 0.557, 0.5734], ["Sn", 0.2732, 0.8332, 0.755], ["O", 0.5404, 0.216, 0.9474], ["O", 0.8837, 0.396, 0.8135], ["O", 0.4622, 0.6583, 0.5685], ["O", 0.1935, 0.1918, 0.6945], ["O", 0.7635, 0.2762, 0.5988], ["O", 0.4496, 0.6353, 0.934], ["Sn", 0.2757, 0.9136, 0.6453], ["Sn", 0.8156, 0.6851, 0.7527], ["O", 0.736, 0.7897, 0.798], ["Al", 0.7668, 0.421, 0.7715], ["O", 0.0411, 0.9936, 0.5097], ["O", 0.2547, 0.7331, 0.6289], ["Al", 0.8661, 0.2591, 0.8461], ["O", 0.9672, 0.6634, 0.7957], ["O", 0.4645, 0.6389, 0.6705], ["O", 0.6339, 0.9532, 0.8453], ["Sn", 0.2836, 0.3887, 0.5594], ["O", 0.9161, 0.7837, 0.7123], ["Sn", 0.554, 0.5554, 0.6186], ["O", 0.0862, 0.7816, 0.5661], ["O", 0.4472, 0.8213, 0.7766], ["Sn", 0.7176, 0.2618, 0.9495], ["O", 0.7053, 0.704, 0.8942], ["Sn", 0.547, 0.6579, 0.784], ["O", 0.6763, 0.9126, 0.6724], ["O", 0.2819, 0.4261, 0.6988], ["Sn", 0.8108, 0.4756, 0.5354], ["Sn", 0.2916, 0.7225, 0.5599], ["O", 0.5757, 0.0463, 0.7538], ["O", 0.3358, 0.5114, 0.5131], ["Sn", 0.478, 0.9933, 0.8068], ["O", 0.2942, 0.7761, 0.4975], ["Sn", 0.2893, 0.5902, 0.6683], ["O", 0.5466, 0.5846, 0.4804], ["Sn", 0.3418, 0.2822, 0.6516], ["O", 0.9675, 0.4702, 0.5021], ["Al", 0.8396, 0.1419, 0.5928], ["O", 0.2533, 0.2679, 0.5092], ["O", 0.7673, 0.2836, 0.8884], ["Sn", 0.7633, 0.3222, 0.6619], ["Sn", 0.0353, 0.6308, 0.5999], ["O", 0.5463, 0.8479, 0.9486], ["Al", 0.038, 0.7786, 0.8298], ["O", 0.2306, 0.5414, 0.9383], ["O", 0.6453, 0.7216, 0.6282], ["O", 0.4469, 0.8847, 0.6797], ["O", 0.3247, 0.0308, 0.769], ["O", 0.6303, 0.6534, 0.9956], ["Sn", 0.3698, 0.5359, 0.8834], ["O", 0.4618, 0.1479, 0.8468], ["O", 0.2975, 0.952, 0.9512], ["Sn", 0.0375, 0.5116, 0.8266], ["O", 0.8848, 0.847, 0.6188], ["O", 0.0173, 0.2157, 0.8548], ["Sn", 0.1517, 0.2715, 0.897], ["O", 0.3321, 0.906, 0.5797], ["O", 0.4306, 0.747, 0.0163], ["O", 0.6352, 0.131, 0.4743], ["O", 0.1195, 0.9985, 0.6243], ["O", 0.4794, 0.6753, 0.8471], ["O", 0.6364, 0.8125, 0.537], ["Sn", 0.7955, 0.9529, 0.8114], ["Al", 0.5968, 0.658, 0.5293], ["Sn", 0.0157, 0.4562, 0.7046], ["O", 0.3815, 0.4566, 0.6197], ["O", 0.0585, 0.6711, 0.8721], ["O", 0.5294, 0.4413, 0.8698], ["O", 0.2318, 0.5485, 0.8274], ["Al", 0.0829, 0.5847, 0.9196], ["O", 0.5798, 0.02, 0.6051], ["Al", 0.3046, 0.1708, 0.7391], ["O", 0.3127, 0.2013, 0.9416], ["Sn", 0.5357, 0.0484, 0.6751], ["O", 0.4566, 0.4964, 0.7807], ["O", 0.2716, 0.6513, 0.7347], ["Sn", 0.0691, 0.1775, 0.6413], ["Sn", 0.7187, 0.5223, 0.8836], ["O", 0.6479, 0.5239, 0.5614], ["O", 0.766, 0.3177, 0.5059], ["O", 0.0934, 0.5779, 0.6625], ["O", 0.0971, 0.4406, 0.7656], ["Sn", 0.3604, 0.0611, 0.9015], ["O", 0.8826, 0.866, 0.9789], ["O", 0.3646, 0.0804, 0.6373], ["Sn", 0.4748, 0.3221, 0.8226], ["O", 0.8645, 0.3238, 0.9843], ["O", 0.9599, 0.3272, 0.6619], ["O", 0.7646, 0.6436, 0.5023], ["Al", 0.5694, 0.7699, 0.6784], ["O", 0.6356, 0.7048, 0.7266], ["O", 0.3065, 0.3573, 0.8728], ["Sn", 0.5663, 0.8085, 0.8837], ["O", 0.857, 0.5208, 0.7277], ["O", 0.8921, 0.5294, 0.5914], ["O", 0.3939, 0.3979, 0.9804], ["O", 0.1904, 0.3017, 0.613], ["O", 0.0177, 0.661, 0.9631], ["O", 0.4119, 0.2494, 0.5819], ["Sn", 0.2808, 0.4772, 0.7661], ["O", 0.8025, 0.1379, 0.8135]]}, "definitions": "The barrier for holes is the channel's valence edge less the insulator's, and that for electrons is the insulator's conduction edge less the channel's. By our own rule, the glass's valence edge passes over one filled level for every 20 anions, which in oxides usually puts it 0.2 to 0.7 eV under the highest, and with nitrogen can put it further. Its conduction edge passes over up to as many empty levels that are spread over fewer than ten atoms.", "notes_on_the_results": {"why_null": "Most of this design's stacks have no gap, so charge can cross their interfaces and pin the line-up. The mean barriers are left null, as are those of each stack with no gap."}, "run_times": ["r²SCAN and HSE06 on the channel's crystal in our DFT code (8 atoms): 120 s on 16 vCPUs (Intel Xeon).", "melt, quench and vibrations of the glass with PET-MAD, 6 runs (116 atoms): 1,803 to 2,078 s each on 4 vCPUs (AMD EPYC).", "r²SCAN relaxation of the glass in our DFT code, 6 runs (116 atoms): 131 to 1,586 s each on 16 vCPUs (AMD EPYC, Intel Xeon).", "levels of the glass in our DFT code, once with HSE06 and twice with dielectric-dependent PBE0, 6 runs (116 atoms): 427 to 1,094 s each on 16 vCPUs (AMD EPYC, Intel Xeon).", "melt and quench of the insulator on the channel with PET-MAD, 10 runs (220 atoms): 966 to 1,546 s each on 16 vCPUs (AMD EPYC).", "r²SCAN relaxation of the stack in our DFT code, 10 runs (220 atoms): 226 to 563 s each on 16 vCPUs (AMD EPYC, Intel Xeon)."]}